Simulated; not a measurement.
{"formula": "Co5InSe8", "space_group": "C2/m", "property": "relaxed structure and formation energy", "method": {"name": "r²SCAN", "program": "dft", "known_error": "On compounds other than oxides and halides in our tests, it missed measured formation enthalpies by 0.06 eV per atom and volumes by 1.6% on average. Its competing phases and elements may have used any of our builds. Put on one zero, their energies agreed within 0.13 meV per atom in nine of ten, but about one magnetic run in fifty ended in another state."}, "notes": ["A learned potential took the relaxation's first steps, and DFT finished it. No distortion of lower symmetry was looked for, except any that an order of spins or orbitals brings, so the crystal may be unstable against one.", "The hull is built from a list of measured and predicted phases of these elements, in the same method. Most of those were relaxed by a learned potential and then loosely by DFT, which in a few left the potential's cell as it was.", "In our tests the cohesive energies of 22 transition metals missed by 0.4 eV per atom on average, and a compound carries its elements' errors in proportion.", "A label such as Co1 counts that element's sites, in the structure's order.", "Our list of phases has no other structure of this formula, so none was compared."], "caution": "Some of these results are doubtful; see the notes after them.", "structure": {"cell": {"a": 18.26, "b": 3.511, "c": 8.455, "beta": 106.17}, "sites": [["Co", "2a", 0, 0, 0], ["Co", "4i", 0.296, 0, 0.6767], ["Co", "4i", 0.3411, 0, 0.0244], ["In", "2d", 0, 0.5, 0.5], ["Se", "4i", 0.0844, 0, 0.8289], ["Se", "4i", 0.1755, 0, 0.4838], ["Se", "4i", 0.2391, 0, 0.1537], ["Se", "4i", 0.4237, 0, 0.8583]], "relaxed_in": "r²SCAN", "before_relaxation": {"source": "a calculated one from the Open Quantum Materials Database", "space_group": "C2/m", "cell": {"a": 18.13, "b": 3.563, "c": 8.136, "beta": 104.5}, "sites": [["Co", "2a", 0, 0, 0], ["Co", "4i", 0.2955, 0, 0.6856], ["Co", "4i", 0.3422, 0, 0.0175], ["In", "2d", 0, 0.5, 0.5], ["Se", "4i", 0.0874, 0, 0.8281], ["Se", "4i", 0.1751, 0, 0.4841], ["Se", "4i", 0.2391, 0, 0.153], ["Se", "4i", 0.4296, 0, 0.8379]]}}, "values": {"formation_energy_eV_per_atom": -0.298, "energy_above_hull_meV_per_atom": 102, "cohesive_energy_eV_per_atom": 3.6, "band_gap_eV": 0.0, "states_at_fermi_level_per_eV_per_atom": 0.15, "unenhanced_sommerfeld_coefficient_mJ_per_K2_per_mol_of_atoms": 0.35, "density_g_per_cm3": 6.64, "volume_Å3_per_atom": 18.59, "magnetic_order": "none", "dimensions_of_bonding": 3, "is_polar": false, "nearest_neighbours_Å": {"Co–Se": 2.33, "In–Se": 3.29}, "neighbours": {"Co1": "6 Se (4 at 2.35 and 2 at 2.39 Å) [CoSe₆ octahedron, angles 83 to 97°]", "Co2 and Co3": "6 Se at 2.33 to 2.50 Å [CoSe₆ octahedron, angles 83 to 100°]", "In": "10 Se (4 at 3.29, 2 at 3.67 and 4 at 3.69 Å) and 2 In at 3.51 Å", "Se1": "3 Co (2 at 2.35 and 1 at 2.39 Å) and 2 In at 3.29 Å", "Se2": "3 Co (1 at 2.35 and 2 at 2.36 Å) and 2 In at 3.69 Å", "Se3": "5 Co (1 at 2.41, 2 at 2.46 and 2 at 2.50 Å)", "Se4": "4 Co (1 at 2.33, 2 at 2.35 and 1 at 2.41 Å) and 1 In at 3.67 Å"}, "shortest_distances_of_other_pairs_Å": {"Co–Co": 2.82}, "lowest_mixture_of_other_formulas": [{"formula": "Co3Se4", "space_group": "Fd-3m", "share_of_atoms": 0.75, "formation_energy_eV_per_atom": -0.339, "structure_is_from": "the Materials Project"}, {"formula": "In2Se3", "space_group": "P6_1", "share_of_atoms": 0.179, "formation_energy_eV_per_atom": -0.692, "structure_is_from": "the Materials Project"}, {"formula": "CoSe", "space_group": "F-43m", "share_of_atoms": 0.071, "formation_energy_eV_per_atom": -0.304, "structure_is_by_analogy": true}], "energy_above_that_mixture_meV_per_atom": 102}, "notes_on_the_results": {"notes": ["The states at the Fermi level are averaged over about 0.1 eV. Its bands overlap so little that this average may be what gives it most of them, so they and the Sommerfeld coefficient are only rough.", "Through its 6 Se, Co1 shares edges with 6 Co and 4 In, and corners with 4 Co (Co–Se–Co 131°). Through its 6 Se, Co2 shares faces with 1 Co and 1 In, edges with 4 Co, and corners with 6 Co (Co–Se–Co 129 to 131°) and 4 In. Through its 6 Se, Co3 shares a face with 1 Co, edges with 6 Co and 1 In, and corners with 4 Co (Co–Se–Co 129 to 130°) and 3 In. Through its 10 Se, In shares faces with 2 Co and 2 In, edges with 6 Co, and corners with 14 Co.", "The formation energy is relative to ferromagnetic fcc Co (lower in r²SCAN than its usual form), tetragonal In and trigonal Se.", "No lower state came from starting with parallel or opposed spins. The first, coarse run had moments, which died in the relaxation.", "It has no gap, as the valence and conduction bands overlap, by at least 0.05 eV.", "Its bands, in r²SCAN, touch or overlap only slightly, and that functional can close a real gap."]}, "run_times": {"relaxation_and_ground_state": ["The learned potential PET-OMat, first guess at the structure, which DFT may not use (14 atoms): 9 s on 4 vCPUs (AMD EPYC).", "r²SCAN single point (14 atoms, 60 k-points, spin-polarised): 46 s on 4 vCPUs (Intel Xeon).", "r²SCAN single point, 20 runs (light settings): from 16 s (14 atoms, 192 k-points) to 2.4 min (28 atoms, 96 k-points, spin-polarised) on 16 vCPUs (Intel Xeon), summing to 18 min.", "r²SCAN relaxation, 7 runs (14 atoms): from 27 s (405 k-points, 2 steps) to 4.2 min (150 k-points, spin-polarised, 10 steps) on 16 vCPUs (Intel Xeon), summing to 14 min.", "r²SCAN single point with band energies, 3 runs (14 atoms, 192 k-points): from 18 s (bands at 13 k-points) to 42 s (bands at 266 k-points) on 16 vCPUs (Intel Xeon), summing to 79 s.", "Together these used 9.1 vCPU-hours."]}}